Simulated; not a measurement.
{"formula": "AgHgAsS3", "space_group": "Cc", "property": "surface energy and band edges", "of": {"face": "(1 1 0)", "terminations": ["AgS, with Ag at 0.21 Å beneath it as cut", "S, with Hg at 0.85 Å beneath it as cut"]}, "method": {"name": "r²SCAN on a slab", "program": "dft"}, "notes": ["The slab's two sides differ, so its energy and stress are their means, and any pair of numbers is in the order of the terminations.", "The slab is bare and stoichiometric. A learned potential (PET-OMat) chose its cut.", "The values leave out spin–orbit coupling.", "The remaining notes are on the crystal's structure and ground state.", "r²SCAN puts Cu's and Ag's filled d levels too high, so such a compound's gap is typically 0.6 to 1.1 eV too narrow, and can close."], "caution": "Some of these results are doubtful; see the notes after them.", "structure": {"cell": {"a": 6.701, "b": 11.339, "c": 7.848, "beta": 114.13}, "sites": [["Ag", "4a", 0, 0.0195, 0], ["Hg", "4a", 0.0231, 0.3189, 0.5332], ["As", "4a", 0.0278, 0.3528, 0.0485], ["S", "4a", 0.3953, 0.375, 0.1936], ["S", "4a", 0.4268, 0.0093, 0.1742], ["S", "4a", 0.469, 0.2855, 0.7377]], "relaxed_in": "r²SCAN", "starting_structure": "a measured one from the Crystallography Open Database", "slab": {"atoms": 36, "thickness_A": 16.1, "surface_cell": {"a": 6.59, "b": 7.85, "gamma": 102.0}}}, "values": {"mean_surface_energy_J_per_m2": null, "ionisation_energy_eV": null, "electron_affinity_eV": null}, "ground_state": {"method": "r²SCAN", "program": "dft", "energy_above_hull_meV_per_atom": 4, "magnetic_order": "none"}, "notes_on_the_results": {"notes": ["As cut, the slab seems to have an electric field inside, from a polar cut or from charge that passes between its sides, and it wasn't relaxed. Another termination of this face needn't have one. Such a field tilts a slab's levels, and makes its energy depend on its thickness. So its figures are unreliable, and none is given as a value.", "The cut breaks 5.9 Ag–S (2.62 to 2.95 Å) and 4.0 Hg–S (2.78 to 2.84 Å) bonds per nm², besides 2.0 Ag–S (3.31 Å) contacts, for the two new faces together."], "on_the_method": {"known_error": "None applies, since it gives no value."}}, "run_times": {"this_property": ["The learned potential PET-OMat, first guess at the structure, which DFT may not use (12 atoms): 13 s on 4 vCPUs (AMD EPYC).", "The learned potential PET-OMat, screening and relaxations of candidate slabs, 5 runs (at most 128 atoms): from 80 s (1 face) to 5.0 min (15 faces) on 16 vCPUs, summing to 11 min.", "r²SCAN relaxation in a fixed cell, 7 runs (cell with vacuum): from 24 s (24 atoms, 9 k-points, 9 steps) to 4.4 min (60 atoms, 24 k-points, 6 steps) on 16 vCPUs, summing to 11 min.", "r²SCAN single point, 9 runs: from 23 s (12 atoms, 48 k-points) to 53 s (12 atoms, 150 k-points) on 4 vCPUs (Intel Xeon), summing to 5.2 min.", "r²SCAN single point, 27 runs: from 19 s (36 atoms, 8 k-points, cell with vacuum) to 9.0 min (72 atoms, 45 k-points, cell with vacuum) on 16 vCPUs, summing to 60 min.", "r²SCAN single point with band energies, 3 runs (cell with vacuum): from 64 s (36 atoms, 9 k-points, bands at 20 k-points) to 7.2 min (60 atoms, 45 k-points, bands at 17 k-points) on 16 vCPUs (Intel Xeon), summing to 13 min.", "r²SCAN single point with band energies (12 atoms, 36 k-points, bands at 1 k-point): 19 s on 4 vCPUs (Intel Xeon).", "HSE06 single point with band energies (12 atoms, 36 k-points, bands at 3 k-points): 17 s on 16 vCPUs (AMD EPYC).", "HSE06 single point, 2 runs (cell with vacuum): 46 s (24 atoms, 4 k-points) and 6.2 min (36 atoms, 8 k-points) on 16 vCPUs (Intel Xeon).", "Together these used 28 vCPU-hours.", "These runs were for 8 cuts of its faces together."]}}